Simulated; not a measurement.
{"formula": "Sr2BiGaO6", "space_group": "I4/m", "property": "Seebeck coefficient against doping and temperature", "of": {"carriers": "electrons"}, "method": {"name": "Boltzmann equation at a constant relaxation time, on r²SCAN's bands with spin–orbit coupling", "program": "The DFT code and BoltzTraP2 26.3.1", "known_error": "In our only tests with gaps over 1 eV in r²SCAN, on three oxides and TiCoSb, whose gaps reach 2.2 eV, it fell short of all 14 measured coefficients, typically by a third."}, "notes": ["BoltzTraP2 interpolated the bands from 227 k-points that symmetry leaves distinct, and misses further points near the edges by about 1 meV.", "Each mass is that of one parabolic band with as many electrons and the same conductivity or Seebeck coefficient. Those are of the electrons alone, and count the undoped crystal's own among them.", "The values without an axis are for grains of all orientations side by side.", "While one sign of carrier conducts, the coefficient depends on how the relaxation time changes with energy, and not on its length. The second set of values has scattering in proportion to the density of states, which in doped crystals missed measurements by more, nearly always falling short, and sometimes had the wrong sign.", "The highest power factor is sought among the dopings of 10¹⁷ to 10²¹ per cm³ that give the coefficient the carriers' own sign, and leave the Fermi level within 0.5 eV of the gap.", "Doping only moves the Fermi level in the static crystal's bands, which is crude at 10²¹ per cm³. Phonon drag and polarons are left out, and whether the crystal can be so doped or so heated isn't calculated."], "caution": "Some of these results are doubtful; see the notes after them.", "values": {"net_doping_per_cm3": [1e+18, 1e+19, 1e+20, 1e+21], "seebeck_coefficient_microvolt_per_K": {"300 K": [-355, -170, -50, null], "600 K": [-447, -254, -96, null], "900 K": [-469, -307, -134, null]}, "seebeck_coefficient_with_scattering_by_density_of_states_microvolt_per_K": {"300 K": [-303, -128, -27, null], "600 K": [-394, -204, -58, null], "900 K": [-436, -253, -88, null]}, "seebeck_coefficient_by_axis_microvolt_per_K": {"a": {"300 K": [-354, -170, -50, null], "600 K": [-446, -253, -95, null], "900 K": [-475, -306, -134, null]}, "c": {"300 K": [-356, -172, -51, null], "600 K": [-449, -256, -97, null], "900 K": [-459, -309, -136, null]}}, "conductivity_over_relaxation_time_1e18_per_ohm_m_s": {"300 K": [0.08, 0.79, 7.0, null], "600 K": [0.076, 0.75, 6.9, null], "900 K": [0.083, 0.72, 6.7, null]}, "conductivity_over_relaxation_time_by_axis_1e18_per_ohm_m_s": {"a": {"300 K": [0.076, 0.75, 6.6, null], "600 K": [0.072, 0.71, 6.4, null], "900 K": [0.078, 0.67, 6.2, null]}, "c": {"300 K": [0.088, 0.86, 7.9, null], "600 K": [0.084, 0.83, 7.7, null], "900 K": [0.094, 0.8, 7.6, null]}}, "undoped_seebeck_coefficient_microvolt_per_K": {"600 K": -594, "900 K": -408}, "undoped_seebeck_coefficient_with_scattering_by_density_of_states_microvolt_per_K": {"600 K": -805, "900 K": -525}, "undoped_seebeck_coefficient_by_axis_microvolt_per_K": {"a": {"600 K": -673, "900 K": -457}, "c": {"600 K": -474, "900 K": -334}}, "undoped_conductivity_over_relaxation_time_1e18_per_ohm_m_s": {"600 K": 0.0007, "900 K": 0.032}, "undoped_conductivity_over_relaxation_time_by_axis_1e18_per_ohm_m_s": {"a": {"600 K": 0.00064, "900 K": 0.029}, "c": {"600 K": 0.00084, "900 K": 0.038}}, "undoped_carriers_of_each_sign_per_cm3": {"600 K": 8100000000000000.0, "900 K": 3.9e+17}, "fermi_level_above_the_conduction_band_bottom_eV": {"300 K": [-0.04, 0.04, 0.21, null], "600 K": [-0.14, -0.01, 0.2, null], "900 K": [-0.25, -0.07, 0.18, null]}, "conductivity_mass_in_electron_masses": {"300 K": [0.35, 0.36, 0.4, null], "600 K": [0.37, 0.38, 0.41, null], "900 K": [0.39, 0.39, 0.42, null]}, "seebeck_mass_in_electron_masses": {"300 K": [0.34, 0.34, 0.36, null], "600 K": [0.35, 0.35, 0.37, null], "900 K": [0.36, 0.36, 0.38, null]}, "highest_power_factor_over_relaxation_time_1e10_W_per_m_K2_s": {"300 K": 2.4, "600 K": 6.6, "900 K": 12}, "doping_at_that_power_factor_per_cm3": {"300 K": 2e+19, "600 K": 5e+19, "900 K": 1e+20}, "seebeck_coefficient_at_that_power_factor_microvolt_per_K": {"300 K": -131, "600 K": -131, "900 K": -132}, "gap_of_these_bands_eV": 1.02}, "structure": {"cell": {"a": 5.623, "c": 8.225}, "sites": [["Sr", "4d", 0, 0.5, 0.25], ["Bi", "2a", 0, 0, 0], ["Ga", "2b", 0, 0, 0.5], ["O", "4e", 0, 0, 0.2544], ["O", "8h", 0.2058, 0.3096, 0]], "relaxed_in": "r²SCAN", "starting_structure": "a calculated one from the Alexandria database"}, "ground_state": {"method": "r²SCAN", "program": "dft", "energy_above_hull_meV_per_atom": 22, "magnetic_order": "none"}, "notes_on_the_results": {"notes": ["The undoped crystal's own electrons and holes change the coefficient by 10 μV/K or more up to 10¹⁸ per cm³ at 900 K, and the second set's often at heavier doping and lower temperature too. Those values hang on the gap, and on giving electrons and holes the same relaxation time. r²SCAN usually makes a gap too narrow. HSE06 gives these bands a gap of 1.80 eV.", "The bands have a gap of 1.02 eV, against a gap of 1.00 eV without spin–orbit coupling.", "Within 0.3 eV of their bottom, the conduction bands have minima at Γ (one valley).", "The undoped values hang on the gap, and the coefficient above all on the assumption that electrons and holes have the same relaxation time. At 600 K they hold only for a perfect crystal, since a real one's defects can outnumber so few carriers. At 600 K the coefficient can be tens of μV/K off, since the sums count no state over 18 kT from the Fermi level. At 300 K the gap is too wide for the sums to give them.", "A null Seebeck coefficient at one doping is where the Fermi level would lie over 0.5 eV beyond the gap, which wasn't calculated.", "The remaining notes are on the crystal's structure and ground state.", "At its size, the gap in r²SCAN is typically 20 to 40% too narrow, by our tests, and can be under half the real one."]}, "run_times": {"this_property": ["r²SCAN+SOC single point with band energies, 3 runs (10 atoms, 5×5×5 k-mesh): from 7 s (bands at 21 k-points) to 14 s (bands at 186 k-points) on 16 vCPUs (AMD EPYC), summing to 31 s.", "BoltzTraP2, band interpolation and Boltzmann transport (10 atoms, 11 bands, 227 irreducible k-points): 6 s on 4 vCPUs (AMD EPYC).", "BoltzTraP2, band interpolation and search for valleys (10 atoms, 11 bands, 227 irreducible k-points): 3 s on 4 vCPUs (AMD EPYC).", "Together these used 8.9 vCPU-minutes."]}}